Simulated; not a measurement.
{"formula": "MgCr5Se8", "space_group": "F-43m", "property": "relaxed structure and formation energy", "method": {"name": "r²SCAN", "program": "dft", "known_error": "On magnetic metals in our tests, it missed measured formation enthalpies by 0.08 eV per atom and volumes by 2% on average. Its competing phases and elements may have used one too. Put on one zero, their energies agreed within 0.13 meV per atom in nine of ten, but about one magnetic run in fifty ended in another state."}, "notes": ["A learned potential took the relaxation's first steps, and DFT finished it. No distortion of lower symmetry was looked for, except any that an order of spins or orbitals brings, so the crystal may be unstable against one.", "The hull is built from a list of measured and predicted phases of these elements, in the same method. Most of those were relaxed by a learned potential and then loosely by DFT, which in a few left the potential's cell as it was.", "In our tests the cohesive energies of 22 transition metals missed by 0.4 eV per atom on average, and a compound carries its elements' errors in proportion.", "The states at the Fermi level are averaged over about 0.1 eV.", "A label such as Cr1 counts that element's sites, in the structure's order.", "The formation energy is relative to hcp Mg, antiferromagnetic bcc Cr and trigonal Se.", "Our list of phases has no other structure of this formula, so none was compared.", "Without a U, r²SCAN can turn an insulating sulfide or selenide with moments into a metal, as r²SCAN did GaV₄S₈ in our tests, though most such metals had no gap in HSE06 either.", "r²SCAN can give a metal moments that are too large, or that the real one lacks, and can choose the wrong order.", "r²SCAN's large moments on Cr made several metals' volumes over 5% too large in our tests."], "caution": "Some of these results are doubtful; see the notes after them.", "structure": {"cell": {"a": 10.664}, "sites": [["Mg", "4a", 0, 0, 0], ["Cr", "4c", 0.25, 0.25, 0.25], ["Cr", "16e", 0.6252, 0.6252, 0.6252], ["Se", "16e", 0.3849, 0.3849, 0.3849], ["Se", "16e", 0.8628, 0.8628, 0.8628]], "relaxed_in": "r²SCAN", "before_relaxation": {"source": "a calculated one from the Alexandria database", "space_group": "F-43m", "cell": {"a": 10.695}, "sites": [["Mg", "4a", 0, 0, 0], ["Cr", "4c", 0.25, 0.25, 0.25], ["Cr", "16e", 0.6251, 0.6251, 0.6251], ["Se", "16e", 0.3848, 0.3848, 0.3848], ["Se", "16e", 0.8622, 0.8622, 0.8622]]}}, "values": {"formation_energy_eV_per_atom": -0.9, "energy_above_hull_meV_per_atom": 30, "cohesive_energy_eV_per_atom": 3.71, "band_gap_eV": 0.0, "states_at_fermi_level_per_eV_per_atom": 0.44, "unenhanced_sommerfeld_coefficient_mJ_per_K2_per_mol_of_atoms": 1.05, "density_g_per_cm3": 5.02, "volume_Å3_per_atom": 21.66, "magnetic_order": "ferromagnetic", "kind_of_order_is_decided_in_this_method": true, "net_moment_μB_per_formula_unit": 16.0, "dimensions_of_bonding": 3, "is_polar": false, "nearest_neighbours_Å": {"Cr–Se": 2.49, "Mg–Se": 2.53}, "neighbours": {"Mg": "4 Se at 2.53 Å [MgSe₄ tetrahedron]", "Cr1": "4 Se at 2.49 Å [CrSe₄ tetrahedron]", "Cr2": "6 Se (3 at 2.54 and 3 at 2.57 Å) [CrSe₆ octahedron, angles 84 to 95°]", "Se1": "4 Cr (1 at 2.49 and 3 at 2.57 Å)", "Se2": "1 Mg at 2.53 Å and 3 Cr at 2.54 Å"}, "shortest_distances_of_other_pairs_Å": {"Cr–Cr": 3.77}, "lowest_mixture_of_other_formulas": [{"formula": "Cr3Se4", "space_group": "C2/m", "share_of_atoms": 0.5, "formation_energy_eV_per_atom": -0.826, "structure_is_from": "the Materials Project"}, {"formula": "MgCr2Se4", "space_group": "Fd-3m", "share_of_atoms": 0.5, "formation_energy_eV_per_atom": -1.033, "structure_is_from": "the Materials Project"}], "energy_above_that_mixture_meV_per_atom": 30}, "notes_on_the_results": {"notes": ["In a separate calculation of its elastic constants at 0 K, a strain lowered the structure's energy, so it came out mechanically unstable. These values are for it undistorted.", "The relaxed crystal is itself among the listed phases, one from Alexandria.", "The gap depends on the magnetic order: on the k-points of the final runs in r²SCAN, an order with opposed spins at +12.7 meV per Cr has a gap of about 0.5 eV, where the given order has none.", "The Cr ions lie on a symmetry axis and, by a rough count from the net moment, may have their d level partly filled, and no run started from a Jahn–Teller distortion that alternates from ion to ion. So r²SCAN could have missed a gap that needs such a distortion, or an order of the orbitals or charges.", "Its Fermi level lies about 0.3 eV below a gap of about 0.3 eV, with 1 hole between them for every 14 atoms."]}, "run_times": {"relaxation_and_ground_state": ["The learned potential PET-OMat, first guess at the structure, which DFT may not use (14 atoms): 7 s on 4 vCPUs (Intel Xeon).", "r²SCAN single point, 4 runs (14 atoms, spin-polarised): from 17 s (3×3×3 k-mesh) to 29 s (128 k-points, light settings) on 4 vCPUs (AMD EPYC), summing to 1.7 min.", "r²SCAN single point, 11 runs (spin-polarised): from 17 s (28 atoms, 64 k-points, light settings) to 56 s (28 atoms, 216 k-points) on 16 vCPUs (AMD EPYC), summing to 5.0 min.", "r²SCAN relaxation, 2 runs (spin-polarised): 15 s (14 atoms, 5×5×5 k-mesh, 4 steps) and 37 s (28 atoms, 36 k-points, 6 steps) on 16 vCPUs (AMD EPYC).", "r²SCAN single point with band energies, 2 runs (14 atoms, 432 k-points, spin-polarised): 23 s (bands at 2 k-points) and 37 s (bands at 47 k-points) on 16 vCPUs (AMD EPYC).", "Together these used 1.9 vCPU-hours."]}}